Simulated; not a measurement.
{"conductor": "ZrN (rock salt)", "boundary": "Σ83 (119)[1-10] symmetric tilt boundary", "disorientation_deg": 17.9, "series": ["The resistance of grain boundaries in ZrN (rock salt): symmetric tilt about [1-10]", "The resistance of the Σ83 (119)[1-10] symmetric tilt boundary in cubic conductors"], "method": "Landauer transmission at zero bias between two semi-infinite perfect crystals, from plane-wave PAW DFT in our DFT code, in r²SCAN, PBEsol and LAK (the meta-GGA of Lebeda, Aschebrock and Kümmel), all on one structure. The junction's potential comes from a slab of 218 atoms, with about 15 Å or more of each crystal, k-points that span 57 Å or more, Fermi–Dirac occupations at 300 K and no search for lower electronic states. Each crystal's potential comes from a bulk run of its own. The plane waves fade out smoothly around 510 eV in r²SCAN, 480 eV in PBEsol and 570 eV in LAK. The conductance per area, G, is averaged over the electrons' energies at 300 K, with the atoms at rest, and is summed over 343 inequivalent k-points in r²SCAN, on a fixed mesh of 36×36. With G₁ and G₂ the perfect crystals' ballistic conductances, the specific resistance is 1/G − (1/G₁ + 1/G₂)/2, a formula that takes the arriving electrons' directions to be randomised. 1 fΩ m² is 10⁻¹⁵ Ω m². In r²SCAN, PBEsol and LAK we left out the program's second self-consistent run, at 300 K and on refined k-points.", "structure_found_by": "The clean boundary is flat, ordered and at 0 K. 4,031 trials on interatomic potentials, ranked by the learned potential PET-MAD, proposed its forms, at the crystal's own composition. r²SCAN relaxed the best in a periodic bicrystal, whose boundaries are about 14 Å apart, and this is the lowest that ended soundly, or the simplest that ties with it. It was then set between two perfect crystals at r²SCAN's lattice, which were held at the offset of that bicrystal's grains, and r²SCAN relaxed the 26 Å between them again, in a slab with about 7 Å or more of each.", "tests": "On 15 ordered grain boundaries in 11 conductors, 25 Å of each crystal in the slab changed the resistance by at most 0.5%. Relaxing a region about 10 Å thicker around each of those boundaries changed its resistance by at most 2%. As a second code, SIESTA with TBtrans repeated 200 of our smaller ordered boundaries in PBEsol, on the same structures and by the same formula. Of those, 95 had a guest, and 183 were drawn at random. It gave no result on 2 more. Our DFT code's whole resistance differed from SIESTA's by a median 1.3%, and by at most 20%.", "lab_check": "We found no usable measurement of the resistance of a boundary or fault in such a compound. On elemental metals' clean boundaries this method missed its lab check, as in earlier studies, since real polycrystals resisted up to several times as much.", "doubts": ["Some of these results are doubtful; see the notes after them."], "results": {"r²SCAN": {"specific_resistance_fOhm_m2": 1.68, "conductance_per_fOhm_m2": 0.3817, "perfect_crystal's_ballistic_conductance_per_fOhm_m2": 1.07, "percent_of_channels_reflected": 64.2, "change_in_the_resistance_on_every_other_k_point_percent": -0.2}, "PBEsol": {"specific_resistance_fOhm_m2": 1.67, "conductance_per_fOhm_m2": 0.3836, "perfect_crystal's_ballistic_conductance_per_fOhm_m2": 1.06, "percent_of_channels_reflected": 63.9, "change_in_the_resistance_on_every_other_k_point_percent": -0.3}, "LAK": {"specific_resistance_fOhm_m2": 1.69, "conductance_per_fOhm_m2": 0.3812, "perfect_crystal's_ballistic_conductance_per_fOhm_m2": 1.07, "percent_of_channels_reflected": 64.3, "change_in_the_resistance_on_every_other_k_point_percent": -0.2}}, "range_across_methods_as_percent_of_their_mean": 1.3, "resistivity_that_one_such_boundary_across_a_line_every_10_nm_would_add_uOhm_cm": {"r²SCAN": 16.8, "PBEsol": 16.7, "LAK": 16.9}, "copper_calculated_likewise": {"boundary": "Σ5 (210)[001] symmetric tilt boundary", "specific_resistance_fOhm_m2": {"r²SCAN": 0.142, "PBEsol": 0.14, "LAK": 0.146}, "this_boundary's_over_that": {"r²SCAN": 12, "PBEsol": 12, "LAK": 12}}, "the_boundary": {"about": "In r²SCAN, for the clean boundary in the periodic bicrystal. A bond joins unlike atoms within 2.87 Å. An atom is disturbed if its neighbours lie, as a root mean square, over a tenth of the shortest bond from their places in either grain.", "lattice_constants_A": [4.586, 4.586, 4.586], "energy_J_m2": 2.17, "excess_volume_A3_per_A2": 1.06, "repeat's_area_A2": 47.9, "the_boundary's_plane_is": "no mirror or glide plane", "disturbed_atoms_per_nm2": 41.8, "net_bonds_missing_per_nm2": 12.5, "shortest_distances_A": {"bicrystal": {"N–N": 2.97, "N–Zr": 2.02, "Zr–Zr": 3.11}, "bulk": {"N–N": 3.24, "N–Zr": 2.29, "Zr–Zr": 3.24}}}, "its_electrons": {"method": "r²SCAN", "percent_reflected_at_0.15_eV_below_the_Fermi_level_at_it_and_0.15_eV_above": [66, 64, 63], "least_and_most_Bader_charge_e": {"between_the_crystals": {"Zr": [1.57, 2.16], "N": [-1.99, -1.76]}, "in_the_lower_crystal": {"Zr": 1.98, "N": -1.98}}}, "structure": {"repeat_in_the_plane_A": [[3.2427, 0.0, 0.0], [1.6214, 14.7713, 0.0]], "lower_crystal": {"fills_the_heights_below_A": 0.761, "vectors_A": [[-3.2427, 0.0, 0.0], [1.6214, -14.7713, 0.0], [0.0, 3.2034, 0.5034]], "atoms_A": [["Zr", 0.811, -0.409, 3.908], ["N", 0.811, 2.438, 6.676]]}, "atoms_between_A": [["Zr", 4.053, 9.912, 0.899], ["N", 2.432, 11.52, 1.097], ["Zr", 4.053, 13.119, 1.392], ["N", 2.432, 14.726, 1.612], ["Zr", 2.432, 1.556, 1.908], ["N", 0.811, 3.156, 2.133], ["Zr", 2.432, 4.747, 2.415], ["N", 0.811, 6.348, 2.644], ["Zr", 2.432, 7.946, 2.896], ["N", 4.053, 9.556, 3.133], ["Zr", 2.432, 11.164, 3.357], ["N", 4.053, 12.77, 3.643], ["Zr", 2.432, 14.384, 3.876], ["N", 2.432, 1.2, 4.192], ["Zr", 0.811, 2.803, 4.406], ["N", 2.432, 4.387, 4.713], ["Zr", 0.811, 5.988, 4.917], ["N", 2.432, 7.59, 5.157], ["Zr", 4.053, 9.19, 5.364], ["N", 2.432, 10.812, 5.607], ["Zr", 4.053, 12.426, 5.871], ["N", 2.432, 14.024, 6.114], ["Zr", 2.432, 0.841, 6.454], ["N", 0.811, 2.443, 6.692], ["Zr", 2.432, 4.03, 6.989], ["N", 0.811, 5.625, 7.219], ["Zr", 2.432, 7.219, 7.408], ["N", 4.053, 8.854, 7.599], ["Zr", 2.432, 10.468, 7.869], ["N", 4.053, 12.055, 8.133], ["Zr", 2.432, 13.668, 8.368], ["N", 2.432, 0.495, 8.726], ["Zr", 0.811, 2.109, 8.991], ["N", 2.432, 3.662, 9.325], ["Zr", 0.811, 5.254, 9.528], ["N", 2.432, 6.874, 9.669], ["Zr", 4.053, 8.493, 9.828], ["N", 2.432, 10.137, 10.01], ["Zr", 4.053, 11.809, 10.359], ["N", 2.432, 13.337, 10.678], ["Zr", 2.432, 0.139, 10.856], ["N", 0.811, 1.683, 11.348], ["Zr", 2.432, 3.256, 11.562], ["Zr", 2.432, 6.509, 11.949], ["N", 0.811, 4.848, 11.933], ["N", 4.053, 8.157, 12.033], ["Zr", 2.432, 9.721, 12.194], ["N", 2.432, 9.483, 14.195], ["N", 2.432, 6.415, 14.268], ["Zr", 4.053, 8.032, 14.257], ["Zr", 0.811, 4.793, 14.325], ["N", 2.432, 3.176, 14.523], ["Zr", 0.811, 1.621, 15.02], ["N", 2.432, 0.024, 15.204], ["Zr", 2.432, 13.244, 15.651], ["N", 4.053, 11.681, 15.914], ["Zr", 2.432, 10.13, 16.133], ["N", 4.053, 8.426, 16.427], ["Zr", 2.432, 6.752, 16.59], ["N", 0.811, 5.16, 16.691], ["Zr", 2.432, 3.608, 16.956], ["N", 0.811, 2.001, 17.181], ["Zr", 2.432, 0.435, 17.535], ["N", 2.432, 13.592, 17.776], ["Zr", 4.053, 12.002, 18.166], ["N", 2.432, 10.388, 18.387], ["Zr", 4.053, 8.764, 18.617], ["N", 2.432, 7.164, 18.831], ["Zr", 0.811, 5.551, 19.029], ["N", 2.432, 3.955, 19.263], ["Zr", 0.811, 2.358, 19.486], ["N", 2.432, 0.775, 19.823], ["Zr", 2.432, 13.944, 20.061], ["N", 4.053, 12.343, 20.403], ["Zr", 2.432, 10.736, 20.624], ["N", 4.053, 9.127, 20.875], ["Zr", 2.432, 7.506, 21.088], ["N", 0.811, 5.909, 21.309], ["Zr", 2.432, 4.316, 21.561], ["N", 0.811, 2.716, 21.771], ["Zr", 2.432, 1.133, 22.082], ["N", 2.432, 14.298, 22.32], ["Zr", 4.053, 12.7, 22.616], ["N", 2.432, 11.09, 22.865], ["Zr", 4.053, 9.481, 23.126], ["N", 2.432, 7.873, 23.338], ["Zr", 0.811, 6.272, 23.595], ["N", 2.432, 4.674, 23.826], ["Zr", 0.811, 3.074, 24.076], ["N", 2.432, 1.48, 24.345], ["Zr", 2.432, 14.657, 24.594], ["N", 4.053, 13.051, 24.875], ["Zr", 2.432, 11.442, 25.107], ["N", 4.053, 9.844, 25.382], ["Zr", 2.432, 8.235, 25.596], ["N", 0.811, 6.633, 25.868], ["Zr", 2.432, 5.026, 26.093], ["N", 0.811, 3.431, 26.354]], "upper_crystal": {"fills_the_heights_above_A": 26.482, "vectors_A": [[3.2427, 0.0, 0.0], [-1.6214, 14.7713, 0.0], [0.0, -3.2034, 0.5034]], "atoms_A": [["Zr", 4.053, 15.181, 17.547], ["N", 4.053, 12.333, 20.316]]}}, "notes_on_the_results": {"doubts": ["In the transmission's longer slab r²SCAN leaves a force of 0.26 eV/Å on a relaxed atom."]}, "run_times": ["r²SCAN relaxation between two leads, in our DFT code (154 atoms): 634 s on 32 vCPUs (Intel Xeon).", "r²SCAN transmission in our DFT code (218 atoms): 155 s on one H100.", "PBEsol transmission in our DFT code (218 atoms): 150 s on one H100.", "LAK transmission in our DFT code (218 atoms): 196 s on one H100."]}